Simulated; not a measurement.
{"formula": "ZrAuInGa", "space_group": "Pmmm", "property": "Bader charges", "method": {"name": "r²SCAN, with Bader's analysis of the density", "program": "our DFT code", "known_error": "In our tests on over 100 crystals, our DFT code's and VASP's mean charges of an element differed by 0.01 e in the median, and by about 0.3 e at most, in perchlorates, where our DFT code's match a calculation with all the electrons."}, "notes": ["A Bader charge is not an oxidation state: in a salt it's usually smaller, and in an alloy it also counts how the atoms share the space.", "Our own script averages the atoms' charges, and gives any maximum of the density on a bond between two like atoms of a non-metal or metalloid to those atoms.", "Electrons between the atoms, as in an electride, count as an atom's unless the density has a maximum there.", "The values leave out spin–orbit coupling."], "values": {"mean_charges_e": {"Zr": 1.43, "Au": -1.16, "In": 0.11, "Ga": -0.38}, "mean_basin_volumes_Å3": {"Zr": 15.1, "Au": 23.6, "In": 19.2, "Ga": 18.4}}, "structure": {"cell": {"a": 4.121, "b": 4.135, "c": 4.478}, "sites": [["Zr", "1a", 0, 0, 0], ["Au", "1d", 0.5, 0, 0.5], ["In", "1g", 0, 0.5, 0.5], ["Ga", "1f", 0.5, 0.5, 0]], "relaxed_in": "r²SCAN", "starting_structure": "a calculated one from the Alexandria database"}, "ground_state": {"method": "r²SCAN", "program": "our DFT code", "energy_above_hull_meV_per_atom": 72, "magnetic_order": "none"}, "run_times": {"this_property": ["Our DFT code, r²SCAN single point with Bader charges (4 atoms, 2,808 k-points): 29 s on 4 vCPUs (AMD EPYC)."]}}